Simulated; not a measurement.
{"formula": "YMg2Sn", "space_group": "P4/mmm", "property": "optical response and colour of a metal", "method": {"name": "r²SCAN", "program": "dft", "known_error": "In our tests on 21 metals, its reflectance near 633 nm missed the measured one by 4 percentage points in the median, but by 19 to 28 in copper, TiN and AuAl₂, and in an earlier test by 38 in VN."}, "notes": ["The spectrum is that of independent particles, without local fields or spin–orbit coupling. The free electrons' damping isn't calculated, but taken as 0.1 eV. The transitions between bands are smeared by 0.1 eV, and their lifetimes, which would smooth peaks and dips, are left out.", "A reflectance is a flat surface's at normal incidence, and the colour is that of its mirror reflection in daylight. They and ε are means over polarisations. The film is free-standing and has that mean ε, and the sunlight is AM1.5G. The sphere is far smaller than the wavelength, and a value for a range is a mean over photon energy. The dip is the lowest clear local minimum from 390 to 750 nm, and its place is only rough.", "The lowest plasmon is taken as the first energy at which ε₁ rises through zero with an ε₂ under 2, or under 5 if that zero is sharp. The strongest peak of energy loss can lie far higher. Over 8 eV ε₁ often grazes zero, so the plasmon can be many eV wide, and another zero could have counted. Its energy hasn't been tested against measurement."], "values": {"unscreened_plasma_energy_of_free_electrons_eV": 4.78, "least_unscreened_plasma_energy_over_polarisations_eV": 4.49, "polarisation_of_plasmon_and_onset": "none, as they are those of the mean ε", "lowest_plasmon_eV": 13.01, "interband_onset_eV": null, "reflectance_percent": {"450 nm": 59, "550 nm": 56, "633 nm": 51, "650 nm": 50}, "permittivity_at_633_nm": {"ε1": 6.4, "ε2": 17}, "dip_in_reflectance": {"wavelength_nm": 690, "reflectance_percent": 50}, "interband_ε2": {"0.5 eV": 20, "0.75 eV": 21, "1 eV": 21, "1.25 eV": 19, "1.5 eV": 17, "2 eV": 17, "3 eV": 12, "5 eV": 7.7}, "colour_CIELAB": {"L*": 79, "a*": -3, "b*": -3, "C*": 4}, "sunlight_absorbed_by_an_opaque_piece_percent": 44, "daylight_through_a_10_nm_film_percent": 20, "width_of_hyperbolic_range_eV": 0.0, "absorption_of_a_small_sphere_in_water_um2_per_um3": {"400 to 700 nm": 15, "700 to 1350 nm": 6.5}, "mean_interband_ε2_from_800_to_2500_nm": 20}, "structure": {"cell": {"a": 4.5, "c": 4.724}, "sites": [["Y", "1a", 0, 0, 0], ["Mg", "2e", 0, 0.5, 0.5], ["Sn", "1c", 0.5, 0.5, 0]], "relaxed_in": "r²SCAN", "starting_structure": "a calculated one from the Alexandria database"}, "ground_state": {"method": "r²SCAN", "program": "dft", "energy_above_hull_meV_per_atom": 44, "magnetic_order": "none"}, "notes_on_the_results": {"notes": ["The free electrons' plasma energy is 4.78 eV (4.9 across c and 4.5 along c). The mean ε₁ first rises through zero at 1.37 eV, but with an ε₂ of 18 that is too damped to count as a plasmon. The lowest zero that is sharp, or has little loss, is the plasmon at 13.01 eV.", "Up to 8 eV, the mean ε₂ of the transitions between bands has a local peak of 25 at 2.3 eV. It is already over 1 at 0.3 eV, the lowest energy that is looked at, so no onset is given. A clear window, in which it stays under 1 just above the plasmon, is looked for only where the plasmon lies under 5 eV.", "At 633 nm, by axis, ε is −1.0 + 17i across c and 21 + 15i along c. Depending on the polarisation, it reflects 53% across c and 47% along c, a contrast of 5 points by the unrounded values.", "The absorption of a small sphere of it in water has no strong, clear peak between 0.5 and 5 eV, but rises to 67 μm² per μm³ by 5 eV. The sphere's plasmon needs ε₁ near −3.5 and a small ε₂.", "From 0.98 eV to 2.41 eV, ε₁ is negative for one polarisation and positive for another. But to count as hyperbolic it has to be larger in size than ε₂ in both, and no such range is 0.05 eV wide. Within that stretch it comes nearest at 1.12 eV, where ε is −7.5 + 25i across c and 3.9 + 13i along c."]}, "run_times": {"this_property": ["r²SCAN single point with independent-particle optics (4 atoms, 588 k-points, 294-point k-mesh for the optics, 57 bands, k·p interpolation between the k-points): 30 s on 4 vCPUs (AMD EPYC)."]}}